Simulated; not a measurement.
{"formula": "La2AlCrO6", "space_group": "C2/m", "property": "lattice thermal conductivity", "of": {"temperature_K": 600}, "method": {"name": "the phonons' Boltzmann equation with three-phonon, four-phonon and isotope scattering but none by spins, and wave-like tunnelling between branches, on forces from r²SCAN+U", "program": "The DFT code, phono3py 4.13 and FourPhonon 1.3, with our own scripts for the force constants", "known_error": "In our test of r²SCAN near 300 K on 7 crystals with such strongly damped phonons, it was typically a factor of 1.4 from the measured value, and mostly too low. None of those was a metal or a magnet, or held hydrogen."}, "notes": ["The crystal is taken as perfectly ordered, and any mixing of its elements on one kind of site, as in a solid solution, would usually lower the conductivity, and greatly if their masses differ widely.", "The conductivity is a mean over directions, for the perfect lattice as it is at 0 K, whether or not that survives to this temperature.", "The force constants were fitted to the forces in 36 randomly displaced supercells, with Born charges found by perturbation theory with PBEsol+U, on the crystal as relaxed in that, with a U of 2.8 eV on Cr.", "The strongest bonds set the cubic forces' share, which says little of a loosely held atom.", "The carriers' medians are weighted by the heat that each mode carries, and that of the free path needn't be the product of the other two. These medians follow whichever modes still carry the heat, so more scattering can raise them.", "Branches are counted from the lowest at each wavevector.", "The phonons' mesh has 810 wavevectors, and a listed mode's share of the heat is that of all its equivalent wavevectors together. The modes nearest Γ also stand for the longer waves that the mesh misses, so their shares, and those of the lowest frequencies, depend on the mesh. The four-phonon rates are sampled at random, so the lifetime and share of a mode that is scattered mostly that way can be far off.", "Tunnelling between branches is in the conductivity, and is left out of the shares of the heat and of the medians.", "An element's sites are numbered in the order in which the structure lists them.", "The heat capacity and the diffusivity too are the vibrations' alone.", "Wavevectors q are in the reciprocal axes of the conventional cell.", "The remaining notes are on the crystal's structure and ground state.", "In our tests on oxides, the gap in r²SCAN with a U missed measured ones by 0.5 eV on average, and was about as often too wide as too narrow.", "r²SCAN+U can choose the wrong magnetic order, or give one to a crystal that really has none."], "caution": "Some of these results are doubtful; see the notes after them.", "values": {"conductivity_W_per_m_K": 3.0, "conductivity_by_axis_W_per_m_K": {"a": 2.7, "b": 3.2, "c": 3.3}, "principal_conductivities_W_per_m_K": [2.5, 3.2, 3.3], "isotopically_pure_conductivity_W_per_m_K": 3.0, "conductivity_in_100_nm_grains_W_per_m_K": 2.7, "conductivity_by_axis_within_one_100_nm_grain_W_per_m_K": {"a": 2.5, "b": 3.0, "c": 2.9}, "frequency_below_which_heat_is_carried_in_100_nm_grains_cm-1": {"50%": 111, "90%": 427}, "percent_of_heat_by_the_lowest_three_branches_in_100_nm_grains": 50, "lattice_thermal_diffusivity_mm2_per_s": 0.88, "isochoric_heat_capacity_MJ_per_m3_K": 3.39, "heat_carriers": {"median_free_path_nm": 3.0, "median_speed_km_per_s": 3.1, "median_lifetime_ps": 1.1, "percent_of_heat_capacity_that_carries_half_the_heat": 2.2}, "frequency_below_which_heat_is_carried_cm-1": {"50%": 93, "90%": 413}, "percent_of_heat_by_frequency_cm-1": {"0 to 50": 20, "50 to 100": 34, "100 to 150": 7, "150 to 200": 5, "200 to 250": 7, "250 to 300": 6, "300 to 350": 4, "350 to 400": 4, "400 to 450": 4, "450 to 500": 3, "over 500": 4}, "percent_of_heat_by_branch": {"1": 15, "2": 26, "3": 15, "4": 2, "5": 1, "6": 2, "7 to 30": 39}, "modes_that_carry_the_most_heat": [{"branch": 3, "at": "q = (0, 0, 1/9)", "equivalent_wavevectors": 2, "frequency_cm-1": 59, "speed_km_per_s": 6.6, "lifetime_ps": 9.5, "percent_of_heat": 3.4}, {"branch": 2, "at": "q = (1/5, 0, −1/9)", "equivalent_wavevectors": 2, "frequency_cm-1": 33, "speed_km_per_s": 4.0, "lifetime_ps": 24, "percent_of_heat": 3.1}, {"branch": 2, "at": "q = (0, 0, 1/9)", "equivalent_wavevectors": 2, "frequency_cm-1": 32, "speed_km_per_s": 3.7, "lifetime_ps": 22, "percent_of_heat": 2.5}, {"branch": 3, "at": "q = (1/5, 0, −1/9)", "equivalent_wavevectors": 2, "frequency_cm-1": 57, "speed_km_per_s": 6.8, "lifetime_ps": 6.4, "percent_of_heat": 2.3}, {"branch": 3, "at": "q = (0, 1/9, 0)", "equivalent_wavevectors": 2, "frequency_cm-1": 50, "speed_km_per_s": 7.0, "lifetime_ps": 6.6, "percent_of_heat": 2.3}, {"branch": 2, "at": "q = (1/5, 1/9, −1/9)", "equivalent_wavevectors": 4, "frequency_cm-1": 44, "speed_km_per_s": 3.9, "lifetime_ps": 9.3, "percent_of_heat": 1.9}, {"branch": 2, "at": "q = (1/5, 0, 0)", "equivalent_wavevectors": 2, "frequency_cm-1": 36, "speed_km_per_s": 4.0, "lifetime_ps": 14, "percent_of_heat": 1.9}, {"branch": 2, "at": "q = (0, 1/9, 1/9)", "equivalent_wavevectors": 4, "frequency_cm-1": 44, "speed_km_per_s": 3.8, "lifetime_ps": 8.9, "percent_of_heat": 1.8}], "heat_capacity_weighted_anharmonic_linewidth_percent_of_frequency": 6.0, "cubic_forces_at_classical_thermal_displacements_percent_of_harmonic": 18, "four_phonon_percent_of_heat_carrying_phonons_scattering": 18, "tunnelling_percent_of_conductivity": 26}, "structure": {"cell": {"a": 9.405, "b": 5.421, "c": 5.466, "beta": 125.47}, "sites": [["La", "4i", 0.2501, 0, 0.7532], ["Al", "2a", 0, 0, 0], ["Cr", "2d", 0, 0.5, 0.5], ["O", "4i", 0.2449, 0, 0.304], ["O", "8j", 0.0312, 0.2455, 0.7866]], "relaxed_in": "r²SCAN+U (U = 1 eV on Cr)", "starting_structure": "a calculated one from the Alexandria database"}, "ground_state": {"method": "r²SCAN+U", "program": "dft", "energy_above_hull_meV_per_atom": 5, "magnetic_order": "antiferromagnetic"}, "notes_on_the_results": {"notes": ["The direction of the lowest principal value lies 1° from the normal to b and c.", "The forces are those of the antiferromagnetic state that was calculated, at 0 K. Its spins then have less symmetry than the crystal, so the fit averages the force constants over their domains, and misses the harmonic forces by 0.7%. Heat that the spins carry is left out, and so is their scattering of phonons. That scattering would lower the lattice's part, above all where the spins are disordered. In our test at 300 K, MnF₂, MnO and MnTe, and NiO and Fe₂O₃ with a U, came out at 0.7 to 1.4 times their measured conductivities, but Cr₂O₃ at 3.4 times.", "The conductivity would be 21% higher without four-phonon scattering, and 4% lower in the relaxation-time approximation.", "Our own correction for the longest sound waves, which phono3py's mesh samples poorly, gives 8% of the conductivity.", "The grains' walls are taken to scatter every phonon. The conductivity in grains includes 0.79 W/(m K) of tunnelling, which was calculated again with the walls' scattering added to the modes' widths. The values by axis within one grain include tunnelling.", "Tunnelling isn't calculated again for the mean values without four-phonon scattering and with one isotope of each element, but is held at 0.79 W/(m K).", "By the fitted force constants, the lowest optical mode at Γ is 54 cm⁻¹, with 100% of its kinetic energy on O (100% on O2); and the lowest mode of the waves that double the cell, at the zone-boundary point q = (1, 0, 0), is 32 cm⁻¹, with 58% of its kinetic energy on La and 42% on O (41% on O2). Under 40 cm⁻¹ the fit can be off by tens of cm⁻¹, and can hide a weak instability. A mode can be low because its atoms are heavy, so these shares needn't show which atom is held most loosely.", "At 600 K its phonons are strongly damped. Heat then also shifts their frequencies, which is left out, and can change the value by a third or more.", "A separate calculation of its harmonic spectrum, by frozen waves, found no imaginary mode at its own wavevectors.", "The remaining notes are on the crystal's structure and ground state.", "The crystal's relaxation began in space group P2_1/c with 20 atoms in the primitive cell, and ended within 0.03 Å of the higher symmetry of space group C2/m.", "In its magnetic order, a distortion shifts atoms by up to 0.01 Å, which is averaged out in the structure that is given."]}, "run_times": {"this_property": ["Drawing of randomly displaced supercells: 3 s on 4 vCPUs (AMD EPYC).", "r²SCAN+U single point, 40 runs (spin-polarised): from 33 s (120 atoms, 4 k-points) to 1.9 min (200 atoms, 4 k-points) on 16 vCPUs, summing to 42 min.", "PBEsol+U single point, 2 runs (spin-polarised): 9 s (40 atoms, 3×3×3 k-mesh) and 30 s (20 atoms, 192 k-points) on 16 vCPUs.", "PBEsol+U relaxation, 2 runs (40 atoms, spin-polarised): 32 s (96 k-points, 2 steps) and 34 s (3×3×3 k-mesh, 7 steps) on 16 vCPUs.", "PBEsol+U single point with band energies, 2 runs (20 atoms, 192 k-points, spin-polarised): 19 s (bands at 40 k-points) and 26 s (bands at 154 k-points) on 16 vCPUs (AMD EPYC).", "PBEsol+U DFPT permittivity and Born charges with their ground state (20 atoms, 36 k-points, further k-points of its own for the field's response, spin-polarised): 25 s on 16 vCPUs (AMD EPYC).", "phono3py and FourPhonon, phonon Boltzmann transport with three-phonon scattering and randomly sampled four-phonon processes, after a fit of force constants to given forces (10 atoms, 810 three-phonon q-points): 3.9 min on 16 vCPUs (Intel Xeon).", "Together these used 13 vCPU-hours."]}}